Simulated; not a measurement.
{"formula": "PbBi2S4", "space_group": "Pnma", "property": "the elastic constants, and the bulk, shear and Young's moduli", "method": {"name": "small strains, starting from the crystal as relaxed in vdW-DF2", "program": "VASP 6.6.1", "run_in": "vdW-DF2", "as_run": ["VASP strained the relaxed crystal, in vdW-DF2."], "in_general": "The cell is strained slightly along each independent direction, its atoms are relaxed, and the elastic constants are read from the stresses, in the ground state's own method and magnetic order. The moduli are Hill's means for a dense polycrystal at 0 K. They say how a perfect crystal gives at first, and nothing of when it yields or breaks. Our DFT code, VASP or ABINIT gives the forces and stresses, and our own scripts fit the constants to them. Outside our DFT code they also relax the atoms, and they correct VASP's stress for its cutoff."}, "notes": ["VASP strained the relaxed crystal, in vdW-DF2."], "caution": "Some of these results are doubtful; see the notes after them.", "structure": {"cell": {"a": 12.701, "b": 4.186, "c": 15.278}, "sites": [["Pb", "4c", 0.2192, 0.25, 0.1651], ["Bi", "4c", 0.0813, 0.25, 0.8983], ["Bi", "4c", 0.0639, 0.25, 0.3911], ["S", "4c", -0.0048, 0.25, 0.2114], ["S", "4c", 0.082, 0.25, 0.5826], ["S", "4c", 0.2845, 0.25, 0.8131], ["S", "4c", 0.3666, 0.25, 0.5277]], "relaxed_in": "vdW-DF2", "starting_structure": "a measured one from the Crystallography Open Database"}, "values": {"bulk_modulus_in_GPa": null, "shear_modulus_in_GPa": null, "Young's_modulus_in_GPa": null}, "notes_on_the_results": {"notes": ["Stiffness: a strain of about 1% moves atoms by up to 0.19 Å, too far for the stresses to be taken as linear in it, so there are no reliable elastic constants. The crystal is very soft along that motion, or unstable. Atoms of the site Pb move furthest, one of them roughly along b, under the strain ε₃ = +1%, ε₆ = −1.5% (x along a and y in the plane of a and b).", "A linear fit to the stresses all the same gives, in GPa, C₁₁ = 48.4, C₁₂ = 17.6, C₁₃ = 13.5, C₂₂ = 78.6, C₂₃ = 26.0, C₃₃ = 72.7, C₄₄ = 22.7, C₅₅ = 10.2, C₆₆ = −6.5 (atoms relaxed under strains of about 1%, x along a and y in the plane of a and b). By those the crystal would be mechanically unstable. These numbers may be far off, and don't count as results."]}, "run_times": {"this_calculation": ["The learned potential PET-OMat, finite-difference Hessian to precondition DFT's relaxation, 6 runs (28 atoms): 10 to 11 s each on 4 vCPUs (Intel Xeon), summing to 63 s.", "VASP, vdW-DF2 relaxation in a fixed cell for the elastic constants, 6 runs (28 atoms, 24 k-points): from 27 min (10 steps) to 84 min (15 steps) on 32 vCPUs, summing to 4.5 h.", "Together these used 143 vCPU-hours."]}}